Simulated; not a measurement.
{"formula": "MnAs2S4", "space_group": "C2/m", "property": "lattice thermal conductivity", "of": {"temperature_K": 600}, "method": {"name": "the phonons' Boltzmann equation with three-phonon, four-phonon and isotope scattering but none by spins, and wave-like tunnelling between branches, on forces from r²SCAN+rVV10", "program": "The DFT code, phono3py 4.13 and FourPhonon 1.3, with our own scripts for the force constants", "known_error": "In our tests near 300 K, some in PBEsol, crystals that were too anharmonic for this method or had imaginary modes came out at 0.3 to 4 times the measured value."}, "notes": ["The crystal is taken as perfectly ordered, and any mixing of its elements on one kind of site, as in a solid solution, would usually lower the conductivity, and greatly if their masses differ widely.", "The forces are those of the antiferromagnetic state that was calculated, at 0 K. Heat that the spins carry is left out, and so is their scattering of phonons. That scattering would lower the lattice's part, above all where the spins are disordered. In our test at 300 K, MnF₂, MnO and MnTe, and NiO and Fe₂O₃ with a U, came out at 0.7 to 1.4 times their measured conductivities, but Cr₂O₃ at 3.4 times.", "An element's sites are numbered in the order in which the structure lists them.", "Wavevectors q are in the reciprocal axes of the conventional cell.", "The remaining notes are on the crystal's structure and ground state.", "Without a U, the gap in r²SCAN+rVV10 of a compound with moments on an open d shell can be several times too narrow.", "r²SCAN+rVV10 can choose the wrong magnetic order, or give one to a crystal that really has none."], "caution": "Some of these results are doubtful; see the notes after them.", "values": {"conductivity_W_per_m_K": null}, "structure": {"cell": {"a": 12.737, "b": 3.573, "c": 14.489, "beta": 115.61}, "sites": [["Mn", "2a", 0, 0, 0], ["Mn", "2c", 0, 0, 0.5], ["As", "4i", 0.2435, 0, 0.3805], ["As", "4i", 0.3643, 0, 0.1247], ["S", "4i", 0.0043, 0, 0.1768], ["S", "4i", 0.1746, 0, 0.6783], ["S", "4i", 0.3426, 0, 0.9613], ["S", "4i", 0.3866, 0, 0.5433]], "relaxed_in": "r²SCAN+rVV10", "starting_structure": "a guess, made by putting other elements into a known structure and scaling its cell"}, "ground_state": {"method": "r²SCAN+rVV10", "program": "dft", "energy_above_hull_meV_per_atom": 30, "magnetic_order": "antiferromagnetic"}, "notes_on_the_results": {"notes": ["The conductivity isn't settled, since at 600 K the calculated widths of its phonons are on average 11.0% of their frequencies, and we trust this perturbation theory only up to 8%. The fitted force constants give no imaginary phonon.", "Much of the heat would pass by tunnelling between modes, which this method overestimates in a crystal of weakly bound layers, chains or molecules. The solution itself came to 1.18 W/(m K), as a mean over directions. That and the figures below may be far off, and count as no values. In our tests, crystals that were too anharmonic mostly came out at 0.4 to 0.9 times their measured conductivities, but CuI at 4 times. The force constants were fitted to the forces in 50 randomly displaced supercells, with Born charges found by perturbation theory with PBEsol+U, on the crystal as relaxed in that, with a U of 3.9 eV on Mn.", "By direction, the solution came to 0.99 W/(m K) along a, 2.09 along b and 0.56 along c, and its principal values are 0.46, 0.99 and 2.09. The lowest lies along the normal to a and b. The lowest isn't settled, since much of it is tunnelling between modes, which this method overestimates across weakly bound layers or chains. The middle principal value, 0.99, may be too high, since 31% of it is tunnelling between modes, which this method overestimates across weakly bound chains or molecules.", "The heat capacity is 1.91 MJ/(m³ K). In displacements as large as classical thermal motion's, the cubic forces are 26% of the harmonic ones. The strongest bonds set that figure, which says little of a loosely held atom. Over all the modes, most of which carry little heat, the phonons' widths are on average 11.0% of their frequencies. Four-phonon collisions make 14% of the scattering of those that carry the heat.", "Half of the heat is carried by phonons below 44 cm⁻¹, and nine tenths below 151, in a spectrum that reaches 373. Half is carried by free paths of over 6.4 nm, in modes that hold 1.4% of the heat capacity. Half is carried by phonons that are faster than 2.2 km/s, and half by those that live longer than 2.5 ps. These medians follow whichever modes still carry the heat, so more scattering can raise them.", "By frequency, in steps of 25 cm⁻¹ from zero, the shares of the heat are 21, 35, 18, 6, 7, 3, 3, 2 and 2%, with 4% above 225. By branch, counted from the lowest at each wavevector, the first 6 carry 16, 14, 11, 14, 11 and 7%, and the other 36 together 26%.", "These are the 8 modes with the largest shares of the heat on this mesh of 450 wavevectors, each with its number of equivalent wavevectors, its frequency, speed and lifetime, and their joint share: branch 5 at q = (1/5, 1/15, −1/3), ×4, 42 cm⁻¹, 4.8 km/s, 3.9 ps, 2.2%; branch 4 at q = (0, 1/15, 0), ×2, 34 cm⁻¹, 5.1 km/s, 6.5 ps, 2.2%; branch 4 at q = (1/5, 1/15, 0), ×4, 41 cm⁻¹, 4.8 km/s, 4.0 ps, 2.0%; branch 4 at q = (1/5, 0, −1/3), ×2, 27 cm⁻¹, 3.4 km/s, 8.2 ps, 1.6%; branch 1 at q = (1/5, 0, −1/3), ×2, 16 cm⁻¹, 2.6 km/s, 13 ps, 1.5%; branch 5 at q = (0, 1/15, 1/3), ×4, 35 cm⁻¹, 3.3 km/s, 5.5 ps, 1.4%; branch 2 at q = (1/5, 0, 0), ×2, 16 cm⁻¹, 2.8 km/s, 16 ps, 1.4%; branch 2 at q = (1/5, 0, −1/3), ×2, 17 cm⁻¹, 2.0 km/s, 20 ps, 1.3%. The modes nearest Γ also stand for the longer waves that the mesh misses, so their shares, and those of the lowest frequencies, depend on the mesh.", "It would be 12% higher without four-phonon scattering, the same with one isotope of each element, and 2% lower by relaxation times, which treat every collision as resisting the flow. Tunnelling between modes gives 29% of it, or 0.34 W/(m K), which is left out of the shares of the heat above. Our own correction for the longest sound waves, which phono3py's mesh samples poorly, gives 8% of the conductivity. In grains of 100 nm, whose walls scatter every phonon, it is 1.09 W/(m K), or 92% as much. That includes 0.34 W/(m K) of tunnelling, which was calculated again with the walls' scattering added to the modes' widths. Of the heat in those grains, tunnelling aside, half is carried below 49 cm⁻¹ and nine tenths below 158, and the lowest three branches carry 40%. Tunnelling isn't calculated again for the mean values without four-phonon scattering and with one isotope of each element, but is held at 0.34 W/(m K).", "By the fitted force constants, the lowest optical mode at Γ is 9 cm⁻¹, moving the atoms mostly along b, with 46% of its kinetic energy on As (24% on As2 and 21% on As1), 38% on S (10% on S4) and 17% on Mn; and the lowest mode of the waves that double the cell, at q = (0, 0, 1/2), is 6 cm⁻¹, moving the atoms mostly along b, with 44% of its kinetic energy on As (44% on As1), 39% on S (20% on S4 and 19% on S2) and 17% on Mn (17% on Mn2). Under 40 cm⁻¹ the fit can be off by tens of cm⁻¹, and can hide a weak instability. A mode can be low because its atoms are heavy, so these shares needn't show which atom is held most loosely.", "At 600 K its phonons are strongly damped. Heat then also shifts their frequencies, which is left out, and can change the value by a third or more.", "In its harmonic spectrum, by frozen waves, a mode at Γ or on the zone's boundary is too soft, beside the calculation's noise, to be sure of its frequency or that it's real."]}, "run_times": {"this_property": ["Drawing of randomly displaced supercells: 1 s on 4 vCPUs (AMD EPYC).", "r²SCAN+rVV10 single point, 54 runs (spin-polarised): from 29 s (140 atoms, 2 k-points) to 2.5 min (140 atoms, 2×2×2 k-mesh) on 16 vCPUs (AMD EPYC), summing to 61 min.", "PBEsol+U single point (28 atoms, 21 k-points, spin-polarised): 24 s on 4 vCPUs (AMD EPYC).", "PBEsol+U relaxation, 2 runs (28 atoms, spin-polarised): 21 s (80 k-points, 2 steps) and 39 s (40 k-points, 9 steps) on 16 vCPUs (AMD EPYC).", "PBEsol+U single point with band energies, 3 runs (28 atoms, 80 k-points, spin-polarised): from 28 s (bands at 25 k-points) to 45 s (bands at 52 k-points) on 16 vCPUs (AMD EPYC), summing to 1.9 min.", "PBEsol+U DFPT permittivity and Born charges with their ground state (28 atoms, 48 k-points, further k-points of its own for the field's response, spin-polarised): 2.4 min on 16 vCPUs (AMD EPYC).", "phono3py and FourPhonon, phonon Boltzmann transport with three-phonon scattering and randomly sampled four-phonon processes, after a fit of force constants to given forces (14 atoms, 450 three-phonon q-points): 4.0 min on 16 vCPUs (AMD EPYC).", "Together these used 19 vCPU-hours."]}}